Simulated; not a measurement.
{"formula": "CdFe2AsO4", "space_group": "C2/c", "property": "Bader charges", "method": {"name": "r²SCAN+U (U = 2.5 eV on Fe), with Bader's analysis of the density", "program": "our DFT code", "known_error": "In our tests on over 100 crystals, our DFT code's and VASP's mean charges of an element differed by 0.01 e in the median, and by about 0.3 e at most, in perchlorates, where our DFT code's match a calculation with all the electrons."}, "notes": ["A Bader charge is not an oxidation state: in a salt it's usually smaller, and in an alloy it also counts how the atoms share the space.", "Our own script averages the atoms' charges, and gives any maximum of the density on a bond between two like atoms of a non-metal or metalloid to those atoms.", "The remaining notes are on the crystal's structure and ground state.", "In our tests on oxides, the gap in r²SCAN with a U missed measured ones by 0.5 eV on average, and was about as often too wide as too narrow.", "r²SCAN+U can choose the wrong magnetic order, or give one to a crystal that really has none."], "values": {"mean_charges_e": {"Cd": 1.28, "Fe": 1.42, "As": 1.06, "O": -1.29}, "mean_basin_volumes_Å3": {"Cd": 13.7, "Fe": 10.0, "As": 15.2, "O": 11.8}}, "structure": {"cell": {"a": 8.469, "b": 8.846, "c": 6.251, "beta": 124.76}, "sites": [["Cd", "4c", 0.25, 0.25, 0], ["Fe", "4a", 0, 0, 0], ["Fe", "4d", 0.25, 0.25, 0.5], ["As", "4b", 0, 0.5, 0], ["O", "8f", 0.0269, 0.2574, 0.5239], ["O", "8f", 0.2056, 0.012, 0.3767]], "relaxed_in": "r²SCAN+U (U = 2.5 eV on Fe)", "starting_structure": "a calculated one from the Alexandria database"}, "ground_state": {"method": "r²SCAN+U", "program": "our DFT code", "energy_above_hull_meV_per_atom": 351, "magnetic_order": "antiferromagnetic"}, "run_times": {"this_property": ["Our DFT code, r²SCAN+U single point with Bader charges (16 atoms, 6×6×6 k-mesh, spin-polarised): 59 s on 16 vCPUs (AMD EPYC)."]}}